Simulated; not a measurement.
{"formula": "Li2TiGeO5", "space_group": "P4/nmm", "property": "band gap under pressure", "method": {"name": "r²SCAN, from cells of slightly less and more volume with the shape and atoms relaxed, at 0 K", "program": "dft", "known_error": "In our tests of r²SCAN on nine mostly stiff crystals without moments, the gap's dE/d ln V was on average 1.0 eV from the measured one and its dE/dP 7 meV per GPa, though a soft crystal's error per GPa can be many times that."}, "notes": ["The remaining notes are on the crystal's structure and ground state.", "In a wide-gap oxide of Ti, V, Nb, Ta, Mo or W, the gap in r²SCAN is typically 0 to 15% below the measured edge of absorption, by our tests."], "structure": {"origin_choice": 2, "cell": {"a": 6.603, "c": 4.432}, "sites": [["Li", "4d", 0, 0, 0], ["Ti", "2c", 0.25, 0.25, 0.3914], ["Ge", "2b", 0.75, 0.25, 0.5], ["O", "2c", 0.25, 0.25, 0.7756], ["O", "8i", 0.25, 0.5367, 0.2662]], "relaxed_in": "r²SCAN", "starting_structure": "a calculated one from the Materials Project"}, "values": {"gap_slope_with_pressure_meV_per_GPa": 20.2, "gap_slope_with_log_volume_eV": -1.91, "least_direct_gap_slope_with_log_volume_eV": -2.43, "hydrostatic_bulk_modulus_GPa": 94.7}, "ground_state": {"method": "r²SCAN", "program": "dft", "energy_above_hull_meV_per_atom": 1, "band_gap_eV": 4.11, "magnetic_order": "none"}, "notes_on_the_results": {"notes": ["With 2% less and more volume (steps of 0.02 in ln V), and the shape and atoms relaxed, the pressure changes by +1.98 and −1.80 GPa, which is a bulk modulus of 94.7 GPa. Each 1% of volume changes a by 0.13% and c by 0.75%.", "The r²SCAN gap changes by +38 meV when squeezed and by −38 meV when stretched, so dE/d ln V is −1.91 eV and dE/dP is 20.2 meV per GPa.", "The least direct gap changes by +49 meV when squeezed and by −48 meV when stretched, so its dE/d ln V is −2.43 eV and its dE/dP is 25.7 meV per GPa."]}, "run_times": {"this_property": ["r²SCAN relaxation in a fixed cell, 5 runs (18 atoms, 192 k-points): from 9 s (2 steps) to 12 s (5 steps) on 16 vCPUs (AMD EPYC), summing to 52 s.", "r²SCAN single point with band energies, 3 runs (18 atoms, 48 k-points): from 13 s (bands at 36 k-points) to 20 s (bands at 58 k-points) on 4 vCPUs (AMD EPYC), summing to 47 s.", "Together these used 17 vCPU-minutes."]}}